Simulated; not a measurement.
{"formula": "Ca3AgIn3", "space_group": "C2/m", "property": "plasma frequency and Fermi velocity", "method": {"name": "r²SCAN", "program": "The DFT code and BoltzTraP2 26.3.1", "known_error": "In our tests on 28 metals, its plasma frequencies missed the measured ones by 13% in the median and were mostly too high, most of all in the magnets Fe and FeSn, at 1.7 and 2.6 times the measured."}, "notes": ["BoltzTraP2 interpolated the bands from 1130 irreducible k-points. The sums over the Fermi surface are at 300 K, without spin–orbit coupling. The plasma frequency is Drude's, unscreened. All electrons are taken to have one mean free path λ, which isn't calculated. Correlations that make electrons heavier are left out."], "structure": {"cell": {"a": 11.814, "b": 4.202, "c": 16.565, "beta": 106.85}, "sites": [["Ca", "4i", 0.0146, 0, 0.3788], ["Ca", "4i", 0.117, 0, 0.9236], ["Ca", "4i", 0.2383, 0, 0.2329], ["Ag", "4i", 0.2824, 0, 0.625], ["In", "4i", 0.3512, 0, 0.4645], ["In", "4i", 0.3934, 0, 0.9234], ["In", "4i", 0.484, 0, 0.7725]], "relaxed_in": "r²SCAN", "starting_structure": "a calculated one from the Alexandria database"}, "values": {"plasma_frequency_eV": 3.7, "rms_fermi_velocity_1e5_m_per_s": 5.61, "resistivity_times_mean_free_path_1e-16_ohm_m2": 21.9, "lowest_plasma_frequency_eV": 2.04, "highest_plasma_frequency_eV": 5.41, "resistivity_times_mean_free_path_along_best_axis_1e-16_ohm_m2": 11.2, "resistivity_times_mean_free_path_along_worst_axis_1e-16_ohm_m2": 53.8}, "ground_state": {"method": "r²SCAN", "program": "dft", "energy_above_hull_meV_per_atom": 43, "magnetic_order": "none"}, "notes_on_the_results": {"notes": ["The plasma frequency is 5.41 eV along b, 2.77 at 10° from [101] and 2.04 at 9° from [10−1], with a root mean square of 3.70. On their own k-mesh, these sums have 0.47 states per eV and atom at the Fermi level.", "The resistivity times λ is 11.2 × 10⁻¹⁶ Ω m² along b, 34.1 at 22° from [101] and 53.8 at 3° from [10−1], with a harmonic mean of 21.9."]}, "run_times": {"this_property": ["r²SCAN single point with band energies, 7 runs (14 atoms, 120 k-points): from 17 s (bands at 62 k-points) to 69 s (bands at 320 k-points) on 16 vCPUs, summing to 4.8 min.", "BoltzTraP2, band interpolation and Boltzmann transport, 4 runs (14 atoms, 9 bands): from 4 s (62 irreducible k-points) to 8 s (1,130 irreducible k-points) on 4 vCPUs (AMD EPYC), summing to 21 s.", "Together these used 77 vCPU-minutes."]}}